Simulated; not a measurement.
{"formula": "Li6Nb2O7", "space_group": "P-1", "property": "large polarons", "method": {"name": "r²SCAN, by Fröhlich's model and Feynman's solution of it, from the band masses, the Born charges and the vibrations at Γ", "program": "dft", "known_error": "In our tests on six simple semiconductors and halides, the electrons' coupling lay within 20% of the value that follows from measurements in five (listed by Devreese, arXiv:cond-mat/0004497) and was half of it in CuCl (whose measured phonon we took from memory), and holes, edges of d or f bands and compounds of Pb, Bi or Po weren't tested."}, "caution": "Some of these results are doubtful; see the notes after them.", "structure": {"cell": {"a": 5.154, "b": 5.253, "c": 5.937, "alpha": 85.35, "beta": 70.21, "gamma": 76.77}, "sites": [["Li", "2i", 0.2507, 0.5789, 0.4518], ["Li", "2i", 0.2565, 0.1155, 0.1548], ["Li", "2i", 0.3135, 0.1348, 0.688], ["Nb", "2i", 0.2732, 0.6286, 0.9397], ["O", "1a", 0, 0, 0], ["O", "2i", 0.0015, 0.4837, 0.2298], ["O", "2i", 0.4698, 0.7561, 0.1458], ["O", "2i", 0.4877, 0.7522, 0.6389]], "relaxed_in": "r²SCAN", "starting_structure": "a calculated one from the Open Quantum Materials Database"}, "values": {"electron_frohlich_coupling": null, "electron_polaron_binding_meV": null, "electron_polaron_mass_m_e": null, "hole_frohlich_coupling": null, "hole_polaron_binding_meV": null, "hole_polaron_mass_m_e": null, "mean_longitudinal_polar_phonon_meV": null}, "ground_state": {"method": "r²SCAN", "program": "dft", "energy_above_hull_meV_per_atom": 66, "magnetic_order": "none"}, "notes_on_the_results": {"notes": ["A vibration at Γ is imaginary, at 50i cm⁻¹, so the crystal would distort. That vibration's kinetic energy is 78% Li and 20% O. The model can't be solved with that vibration. ε∞, which doesn't depend on the vibrations, is 4.68.", "The remaining notes are on the crystal's structure and ground state.", "In r²SCAN, a gap as narrow as this crystal's is often half the real one, or less."]}, "run_times": {"this_property": ["r²SCAN DFPT Γ-point phonons, permittivity and Born charges with their ground state (15 atoms, 280 k-points, further k-points of its own for the field's response): 3.1 min on 16 vCPUs (AMD EPYC).", "r²SCAN single point with band energies, 5 runs (15 atoms, 168 k-points): from 7 s (bands at 16 k-points) to 12 s (bands at 189 k-points) on 16 vCPUs (AMD EPYC), summing to 45 s.", "Together these used 62 vCPU-minutes."]}}